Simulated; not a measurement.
{"material": "amorphous SiO₂/largely crystalline HfO₂ with an oxide layer of 50% Ce and 50% In", "family": "dipole layers between amorphous silica and largely crystalline hafnia", "design": {"dopant": "Ce", "codopant": "In", "share": 50}, "added_cations_1e14_per_cm2": {"Ce": 3.63, "In": 3.63}, "method": "Learned potentials made this structure. NEP89 quenched the two films, and PET-MAD relaxed them, and then, with every mass set to 25 u, melted the middle of the stack at 5000 K, held it at 3200 K for 4.5 ps, cooled it to 1400 K in 9 ps and then to 100 K, and relaxed it. r²SCAN at 500 eV (PAW, Γ point, dipole correction) then relaxed it for up to 12 steps, towards 0.12 eV/Å. Atoms tagged 0 stayed where the potentials put them, and those tagged 2 moved as one body. The undoped stacks' and crystalline oxides' values were calculated beforehand in the DFT code, with the same PAW files. A threshold shift is the vacuum step of a blank, which is the same stack with a layer of HfO₂, less this stack's.", "check_against_measurements": "This method missed its check: for six elements, differences between mean shifts were 0.32 V off, where 0.25 was allowed and predicting no change gives 0.44. That supports a large change's direction, and not its size. The other quantities are unchecked. No measured shift was compared for Ce. No measured shift was compared for In.", "limits": "There is no silicon channel, gate metal or fixed charge, and the layer was put at the interface by hand. The potentials have no explicit long-range electrostatics. PET-MAD's energies favour large dipoles more than r²SCAN's do, so it probably exaggerates differences between layers. The slab's free faces can set its gap. The melt's height is fixed by an assumed volume for each oxide, which the added thickness mostly repeats.", "note": "This is one small glass. Its step scatters from glass to glass by 0.6 to 1.2 V, depending on the layer, so only the mean of many is a prediction. A state's shares are as the DFT code divides it among the atoms, and another division would give other shares.", "zero_of_the_shifts": "The blank only adds HfO₂ to HfO₂, which should shift nothing, yet its vacuum step lies 0.26 ± 0.05 V from that of the stack with no layer, for an unknown cause. So the zero of these shifts is unsure by about that much, and those from the blank were mostly more negative than the measured ones.", "threshold_shift_of_all_cells_V": {"mean": -0.339, "standard_error": 0.061, "cells": 121, "mean_from_the_stack_with_no_layer": -0.083}, "r2SCAN": {"vacuum_step_hafnia_less_silica_eV": -1.738, "slab_gap_eV": 1.358, "highest_filled_state_shares": {"O": 0.94, "Si": 0.02, "Hf": 0.0, "In": 0.01, "Ce": 0.03}, "lowest_empty_state_shares": {"O": 0.04, "Si": 0.0, "Hf": 0.0, "In": 0.0, "Ce": 0.96}, "threshold_shift_V": -0.189, "largest_force_left_eV_per_angstrom": 0.075, "dopants": {"Ce": {"effective_coordination_number": 4.71, "oxygen_bond_angstrom": 2.225, "share_of_its_oxygens_on_Si": 0.5, "share_of_its_oxygens_on_Hf": 0.5}, "In": {"effective_coordination_number": 5.1, "oxygen_bond_angstrom": 2.169, "share_of_its_oxygens_on_Si": 0.29, "share_of_its_oxygens_on_Hf": 0.59}}, "Si_O_Si_bridges": 41, "oxygens_on_one_Si": 14, "O_O_bonds": 0}, "structure_from_the_learned_potentials": {"cell_angstrom": [10.5, 10.5, 29.0], "elements": "O O O O Si O O Si Si Si O O Si O O O O Si Si O O O O O Si Si O Si O O O O O Si Si Si O Si Si Si Si O O O O O O Si O O O O O O O O O O Si Si Si O O Si O O Si O O O Si O O O O O Hf O O Hf O O O O Hf O O O O O O O Hf O Hf O Hf O O Hf O O Hf Hf Hf Hf O Hf Hf O O Hf O O Hf O O O O O O Hf Hf O Hf O O O O O Hf Hf Hf O O Hf O Hf O O Hf O O O O O O In O O Ce In O O O Ce O O O Ce In In O Ce O O", "tags": "1011010000011000100100010110010101111111100011011001010111101110100100012111122221221221111122111222111211122112121221212111211212122222122112221111111111111111111111", "positions_angstrom": [[1.706, 6.219, 10.358], [8.428, 9.501, 7.278], [1.359, 2.407, 9.36], [0.619, 5.593, 12.732], [6.46, 1.243, 5.802], [9.404, 6.427, 14.563], [7.334, 5.438, 5.519], [0.918, 10.482, 6.316], [5.293, 10.36, 8.047], [8.407, 6.592, 5.977], [3.147, 2.494, 5.885], [9.473, 3.571, 14.066], [6.059, 8.959, 10.532], [2.041, 4.934, 5.855], [6.105, 4.55, 7.768], [6.341, 0.931, 7.394], [5.314, 10.175, 9.681], [0.314, 2.493, 8.129], [7.405, 8.448, 7.974], [1.949, 9.655, 10.05], [0.814, 1.424, 7.038], [8.409, 8.034, 5.147], [5.873, 8.886, 7.585], [4.67, 5.259, 9.962], [0.693, 5.272, 6.723], [7.74, 8.591, 12.997], [5.743, 2.168, 12.052], [3.574, 0.929, 5.93], [9.287, 2.164, 8.522], [5.389, 2.772, 9.549], [3.861, 0.274, 7.406], [9.164, 9.275, 13.274], [2.281, 0.068, 5.418], [0.592, 9.439, 9.145], [5.745, 5.164, 13.858], [1.844, 5.361, 11.701], [7.205, 4.442, 13.64], [0.435, 6.46, 9.399], [9.155, 1.408, 9.957], [8.024, 3.482, 14.738], [2.236, 10.087, 11.604], [7.872, 6.982, 7.469], [10.147, 10.115, 5.367], [5.003, 0.852, 5.132], [6.709, 9.386, 11.965], [10.449, 8.0, 9.454], [0.218, 3.897, 7.388], [6.548, 2.568, 10.698], [1.611, 8.974, 12.652], [9.927, 5.966, 5.952], [1.153, 6.205, 7.95], [4.972, 7.744, 10.783], [7.592, 0.254, 5.141], [3.756, 10.22, 12.256], [3.555, 4.084, 7.896], [7.599, 1.342, 10.35], [3.285, 5.948, 12.168], [7.421, 3.919, 10.879], [1.109, 2.409, 10.97], [6.264, 4.364, 6.137], [4.62, 6.228, 11.249], [9.986, 0.018, 9.715], [9.751, 5.536, 9.996], [4.898, 4.13, 8.809], [1.847, 3.732, 11.524], [6.743, 2.852, 5.687], [3.355, 4.049, 6.27], [1.679, 1.12, 11.736], [0.94, 9.397, 7.52], [4.732, 4.597, 5.581], [8.635, 9.6, 5.669], [7.323, 8.467, 9.597], [4.617, 9.564, 22.053], [3.547, 6.027, 17.766], [1.589, 6.642, 15.049], [8.354, 0.847, 20.222], [2.717, 6.005, 19.581], [7.386, 0.817, 23.812], [2.088, 9.562, 21.846], [0.846, 2.564, 23.435], [7.385, 7.82, 23.824], [5.929, 9.535, 17.513], [7.385, 4.313, 23.819], [4.942, 4.318, 23.861], [7.126, 2.595, 19.735], [4.942, 7.812, 23.864], [4.621, 2.566, 22.048], [4.098, 8.238, 15.516], [0.332, 2.278, 19.329], [1.523, 9.604, 15.318], [5.716, 6.149, 15.135], [7.712, 4.336, 16.112], [6.09, 2.565, 23.441], [9.864, 9.563, 22.056], [8.861, 6.107, 16.403], [6.928, 8.596, 14.452], [9.922, 4.095, 18.671], [4.943, 0.816, 23.864], [7.336, 6.073, 21.863], [6.089, 9.564, 23.445], [3.404, 7.833, 20.27], [6.131, 7.804, 19.721], [9.633, 0.842, 18.46], [0.84, 6.065, 23.437], [2.272, 2.65, 19.645], [6.936, 9.622, 19.543], [5.322, 2.616, 16.984], [3.502, 7.814, 22.332], [6.085, 6.065, 23.445], [6.278, 4.471, 19.102], [3.09, 0.811, 20.193], [8.749, 7.816, 22.346], [1.727, 2.891, 15.041], [7.335, 9.566, 21.859], [9.901, 8.116, 18.724], [4.619, 6.066, 22.044], [10.198, 4.318, 23.866], [0.392, 9.88, 19.276], [2.139, 7.818, 23.811], [8.494, 9.605, 18.247], [9.865, 6.068, 22.051], [7.288, 6.229, 19.664], [2.321, 9.459, 19.699], [1.227, 4.621, 19.319], [3.505, 4.316, 22.329], [10.101, 7.784, 16.783], [9.113, 6.072, 18.589], [2.092, 2.567, 21.846], [3.013, 9.655, 17.852], [2.139, 4.311, 23.804], [5.998, 8.082, 16.079], [3.507, 0.815, 22.33], [8.753, 4.316, 22.344], [10.198, 0.816, 23.864], [9.868, 2.568, 22.052], [0.844, 9.562, 23.436], [2.736, 1.98, 17.77], [8.756, 0.816, 22.341], [2.138, 0.812, 23.8], [0.008, 1.066, 16.747], [1.823, 1.282, 16.053], [2.089, 6.071, 21.851], [10.196, 7.813, 23.868], [7.341, 2.57, 21.858], [3.841, 0.675, 15.339], [1.341, 7.496, 18.913], [8.463, 2.561, 18.243], [0.668, 4.643, 14.725], [4.788, 3.958, 14.397], [8.564, 4.241, 20.256], [2.181, 7.769, 16.646], [0.156, 8.14, 14.061], [6.998, 6.733, 17.305], [8.02, 7.127, 12.292], [3.534, 4.204, 20.193], [8.772, 5.204, 11.927], [5.68, 5.833, 12.403], [5.906, 0.97, 19.368], [8.602, 7.871, 20.258], [5.273, 1.839, 14.021], [3.248, 9.427, 14.077], [4.59, 0.681, 17.611], [7.252, 2.061, 14.759], [5.388, 4.598, 16.983], [9.964, 2.334, 11.083], [10.306, 4.702, 16.766]]}, "structure_after_r2SCAN": {"cell_angstrom": [10.5, 10.5, 29.0], "elements": "O O O O Si O O Si Si Si O O Si O O O O Si Si O O O O O Si Si O Si O O O O O Si Si Si O Si Si Si Si O O O O O O Si O O O O O O O O O O Si Si Si O O Si O O Si O O O Si O O O O O Hf O O Hf O O O O Hf O O O O O O O Hf O Hf O Hf O O Hf O O Hf Hf Hf Hf O Hf Hf O O Hf O O Hf O O O O O O Hf Hf O Hf O O O O O Hf Hf Hf O O Hf O Hf O O Hf O O O O O O In O O Ce In O O O Ce O O O Ce In In O Ce O O", "tags": "1011010000011000100100010110010101111111100011011001010111101110100100012111122221221221111122111222111211122112121221212111211212122222122112221111111111111111111111", "positions_angstrom": [[1.777, 6.154, 10.31], [8.428, 9.501, 7.278], [1.364, 2.402, 9.357], [0.654, 5.544, 12.642], [6.46, 1.243, 5.802], [9.391, 6.339, 14.354], [7.334, 5.438, 5.519], [0.918, 10.482, 6.316], [5.293, 10.36, 8.047], [8.407, 6.592, 5.977], [3.147, 2.494, 5.885], [9.528, 3.462, 13.934], [6.073, 8.973, 10.526], [2.041, 4.934, 5.855], [6.105, 4.55, 7.768], [6.341, 0.931, 7.394], [5.322, 10.182, 9.681], [0.314, 2.493, 8.129], [7.405, 8.448, 7.974], [2.012, 9.68, 9.967], [0.814, 1.424, 7.038], [8.409, 8.034, 5.147], [5.873, 8.886, 7.585], [4.688, 5.27, 9.943], [0.693, 5.272, 6.723], [7.82, 8.579, 12.909], [5.766, 2.166, 11.986], [3.574, 0.929, 5.93], [9.287, 2.164, 8.522], [5.376, 2.754, 9.52], [3.861, 0.274, 7.406], [9.274, 9.216, 13.141], [2.281, 0.068, 5.418], [0.619, 9.436, 9.134], [5.812, 5.074, 13.765], [1.905, 5.304, 11.651], [7.226, 4.289, 13.52], [0.481, 6.454, 9.4], [9.172, 1.386, 9.943], [8.079, 3.335, 14.593], [2.289, 10.06, 11.525], [7.872, 6.982, 7.469], [10.147, 10.115, 5.367], [5.003, 0.852, 5.132], [6.74, 9.409, 11.955], [10.515, 7.994, 9.509], [0.218, 3.897, 7.388], [6.575, 2.545, 10.623], [1.711, 8.862, 12.51], [9.927, 5.966, 5.952], [1.153, 6.205, 7.95], [4.986, 7.758, 10.809], [7.592, 0.254, 5.141], [3.807, 10.229, 12.17], [3.555, 4.084, 7.896], [7.61, 1.301, 10.319], [3.326, 5.913, 12.154], [7.451, 3.883, 10.794], [1.124, 2.365, 10.964], [6.264, 4.364, 6.137], [4.649, 6.229, 11.229], [10.006, 0.002, 9.703], [9.802, 5.52, 9.98], [4.898, 4.13, 8.809], [1.907, 3.668, 11.531], [6.743, 2.852, 5.687], [3.355, 4.049, 6.27], [1.674, 1.061, 11.723], [0.94, 9.397, 7.52], [4.732, 4.597, 5.581], [8.635, 9.6, 5.669], [7.332, 8.472, 9.596], [4.731, 9.436, 21.831], [3.676, 5.904, 17.581], [1.663, 6.479, 14.896], [8.477, 0.72, 20.005], [2.806, 5.876, 19.393], [7.5, 0.69, 23.59], [2.202, 9.434, 21.624], [0.96, 2.436, 23.213], [7.499, 7.692, 23.602], [6.007, 9.425, 17.378], [7.499, 4.185, 23.597], [5.056, 4.19, 23.639], [7.253, 2.469, 19.526], [5.056, 7.684, 23.642], [4.735, 2.438, 21.826], [4.226, 8.092, 15.349], [0.435, 2.145, 19.114], [1.637, 9.449, 15.158], [5.876, 6.048, 15.047], [7.778, 4.189, 15.971], [6.205, 2.437, 23.219], [9.978, 9.436, 21.834], [8.941, 5.967, 16.2], [7.061, 8.559, 14.387], [10.026, 3.957, 18.453], [5.058, 0.689, 23.642], [7.451, 5.945, 21.641], [6.203, 9.436, 23.222], [3.501, 7.707, 20.045], [6.252, 7.686, 19.552], [9.736, 0.708, 18.242], [0.954, 5.937, 23.215], [2.363, 2.526, 19.439], [7.065, 9.498, 19.37], [5.416, 2.464, 16.756], [3.617, 7.687, 22.11], [6.199, 5.938, 23.222], [6.385, 4.333, 18.882], [3.195, 0.679, 19.961], [8.864, 7.688, 22.124], [1.853, 2.713, 14.826], [7.449, 9.438, 21.637], [9.997, 7.99, 18.488], [4.734, 5.939, 21.822], [10.312, 4.19, 23.644], [0.492, 9.74, 19.048], [2.253, 7.69, 23.588], [8.594, 9.475, 18.024], [9.98, 5.94, 21.829], [7.402, 6.113, 19.438], [2.408, 9.33, 19.494], [1.338, 4.485, 19.081], [3.62, 4.188, 22.107], [10.199, 7.642, 16.552], [9.24, 5.937, 18.375], [2.206, 2.439, 21.624], [3.096, 9.53, 17.642], [2.253, 4.184, 23.582], [6.115, 7.986, 15.966], [3.622, 0.687, 22.108], [8.868, 4.189, 22.122], [10.313, 0.688, 23.642], [9.982, 2.44, 21.83], [0.958, 9.434, 23.214], [2.825, 1.862, 17.561], [8.87, 0.688, 22.119], [2.253, 0.685, 23.578], [0.111, 0.921, 16.528], [1.922, 1.112, 15.86], [2.204, 5.943, 21.629], [10.311, 7.685, 23.646], [7.455, 2.443, 21.636], [3.946, 0.516, 15.181], [1.446, 7.366, 18.687], [8.573, 2.428, 18.02], [0.777, 4.462, 14.549], [4.81, 3.92, 14.334], [8.681, 4.111, 20.033], [2.296, 7.624, 16.468], [0.233, 8.009, 13.905], [7.125, 6.624, 17.179], [8.014, 7.125, 12.182], [3.64, 4.08, 19.967], [8.79, 5.193, 11.869], [5.733, 5.786, 12.342], [6.027, 0.858, 19.194], [8.722, 7.744, 20.034], [5.283, 1.773, 13.924], [3.364, 9.261, 13.915], [4.672, 0.567, 17.472], [7.306, 1.916, 14.595], [5.466, 4.466, 16.816], [9.981, 2.301, 11.08], [10.399, 4.563, 16.541]]}, "run_times": ["melt and quench of 2 cells with the learned potential PET-MAD, 64 runs (166 atoms): 2,064 to 6,425 s each on 4 vCPUs (AMD EPYC, Intel Xeon).", "r²SCAN relaxation, 127 runs (166 atoms): 439 to 4,465 s each on 16 vCPUs (AMD EPYC, Intel Xeon).", "HSE06 single point, 4 runs (166 atoms): 802 to 1,595 s each on 16 vCPUs (AMD EPYC, Intel Xeon).", "r²SCAN relaxation, with no result as it passed its time limit: 21,604 s on 16 vCPUs (AMD EPYC)."]}